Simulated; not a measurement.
{"formula": "BaLa2IrO6(O2)", "space_group": "P2/m", "property": "lattice thermal conductivity", "of": {"temperature_K": 600}, "method": {"name": "the phonons' Boltzmann equation with three-phonon, four-phonon and isotope scattering but none by spins, and wave-like tunnelling between branches, on forces from r²SCAN", "program": "The DFT code, phono3py 4.13 and FourPhonon 1.3, with our own scripts for the force constants", "known_error": "In our test of r²SCAN near 300 K on 7 crystals with such strongly damped phonons, it was typically a factor of 1.4 from the measured value, and mostly too low. None of those was a metal or a magnet, or held hydrogen."}, "notes": ["The crystal is taken as perfectly ordered, and any mixing of its elements on one kind of site, as in a solid solution, would usually lower the conductivity, and greatly if their masses differ widely.", "The conductivity is a mean over directions, for the perfect lattice as it is at 0 K, whether or not that survives to this temperature.", "The force constants were fitted to the forces in 58 randomly displaced supercells, with Born charges found by perturbation theory with PBEsol+U, on the crystal as relaxed in that, with a U of 2.5 eV on Ir.", "The forces are those of the antiferromagnetic state that was calculated, at 0 K. Heat that the spins carry is left out, and so is their scattering of phonons. That scattering would lower the lattice's part, above all where the spins are disordered. In our test at 300 K, MnF₂, MnO and MnTe, and NiO and Fe₂O₃ with a U, came out at 0.7 to 1.4 times their measured conductivities, but Cr₂O₃ at 3.4 times.", "The strongest bonds set the cubic forces' share, which says little of a loosely held atom.", "The carriers' medians are weighted by the heat that each mode carries, and that of the free path needn't be the product of the other two. These medians follow whichever modes still carry the heat, so more scattering can raise them.", "Branches are counted from the lowest at each wavevector.", "The phonons' mesh has 693 wavevectors, and a listed mode's share of the heat is that of all its equivalent wavevectors together. The modes nearest Γ also stand for the longer waves that the mesh misses, so their shares, and those of the lowest frequencies, depend on the mesh. The four-phonon rates are sampled at random, so the lifetime and share of a mode that is scattered mostly that way can be far off.", "Tunnelling between branches is in the conductivity, and is left out of the shares of the heat and of the medians.", "The heat capacity and the diffusivity too are the vibrations' alone.", "Wavevectors q are in the reciprocal axes of the conventional cell.", "The values leave out spin–orbit coupling.", "The remaining notes are on the crystal's structure and ground state.", "With spin–orbit coupling a gap in r²SCAN is usually too narrow, so it needn't be nearer the real one than the gap without.", "The magnetic orders were compared without spin–orbit coupling, which is strong on Ir, and can change which is lowest.", "r²SCAN can choose the wrong magnetic order, or give one to a crystal that really has none."], "caution": "Some of these results are doubtful; see the notes after them.", "values": {"conductivity_W_per_m_K": 1.7, "conductivity_by_axis_W_per_m_K": {"a": 1.7, "b": 2.1, "c": 1.4}, "principal_conductivities_W_per_m_K": [1.3, 1.7, 2.1], "isotopically_pure_conductivity_W_per_m_K": 1.7, "conductivity_in_100_nm_grains_W_per_m_K": 1.5, "conductivity_by_axis_within_one_100_nm_grain_W_per_m_K": {"a": 1.5, "b": 1.9, "c": 1.2}, "frequency_below_which_heat_is_carried_in_100_nm_grains_cm-1": {"50%": 71, "90%": 372}, "percent_of_heat_by_the_lowest_three_branches_in_100_nm_grains": 56, "lattice_thermal_diffusivity_mm2_per_s": 0.6, "isochoric_heat_capacity_MJ_per_m3_K": 2.85, "heat_carriers": {"median_free_path_nm": 6.1, "median_speed_km_per_s": 2.4, "median_lifetime_ps": 2.5, "percent_of_heat_capacity_that_carries_half_the_heat": 1.1}, "frequency_below_which_heat_is_carried_cm-1": {"50%": 60, "90%": 320}, "percent_of_heat_by_frequency_cm-1": {"0 to 100": 69, "100 to 200": 12, "200 to 300": 8, "300 to 400": 4, "400 to 500": 1, "500 to 600": 3, "over 600": 3}, "percent_of_heat_by_branch": {"1": 15, "2": 23, "3": 23, "4": 5, "5": 2, "6": 2, "7 to 36": 29}, "modes_that_carry_the_most_heat": [{"branch": 3, "at": "q = (0, 0, 1/7)", "equivalent_wavevectors": 2, "frequency_cm-1": 34, "speed_km_per_s": 4.8, "lifetime_ps": 12, "percent_of_heat": 2.7}, {"branch": 3, "at": "q = (0, 1/9, 1/7)", "equivalent_wavevectors": 4, "frequency_cm-1": 49, "speed_km_per_s": 5.0, "lifetime_ps": 5.9, "percent_of_heat": 2.5}, {"branch": 3, "at": "q = (1/11, 0, 0)", "equivalent_wavevectors": 2, "frequency_cm-1": 36, "speed_km_per_s": 4.8, "lifetime_ps": 10, "percent_of_heat": 2.4}, {"branch": 2, "at": "q = (0, 1/9, 0)", "equivalent_wavevectors": 2, "frequency_cm-1": 18, "speed_km_per_s": 2.7, "lifetime_ps": 33, "percent_of_heat": 2.4}, {"branch": 3, "at": "q = (0, 1/9, 0)", "equivalent_wavevectors": 2, "frequency_cm-1": 39, "speed_km_per_s": 5.6, "lifetime_ps": 7.6, "percent_of_heat": 2.4}, {"branch": 3, "at": "q = (1/11, 0, −1/7)", "equivalent_wavevectors": 2, "frequency_cm-1": 43, "speed_km_per_s": 4.8, "lifetime_ps": 8.8, "percent_of_heat": 2.0}, {"branch": 3, "at": "q = (1/11, 1/9, −1/7)", "equivalent_wavevectors": 4, "frequency_cm-1": 55, "speed_km_per_s": 4.7, "lifetime_ps": 4.3, "percent_of_heat": 1.6}, {"branch": 2, "at": "q = (1/11, 1/9, 0)", "equivalent_wavevectors": 4, "frequency_cm-1": 30, "speed_km_per_s": 3.0, "lifetime_ps": 10, "percent_of_heat": 1.6}], "heat_capacity_weighted_anharmonic_linewidth_percent_of_frequency": 6.4, "that_linewidth_without_four_phonon_scattering_percent": 3.9, "cubic_forces_at_classical_thermal_displacements_percent_of_harmonic": 23, "four_phonon_percent_of_heat_carrying_phonons_scattering": 15, "tunnelling_percent_of_conductivity": 22}, "structure": {"cell": {"a": 4.39, "b": 5.42, "c": 7.226, "beta": 107.24}, "sites": [["Ba", "1a", 0, 0, 0], ["La", "2n", 0.3352, 0.5, 0.7004], ["Ir", "1g", 0.5, 0, 0.5], ["O", "2m", 0.3911, 0, 0.742], ["O", "2n", 0.167, 0.5, 0.001], ["O", "4o", 0.2081, 0.2632, 0.3864]], "relaxed_in": "r²SCAN", "starting_structure": "a calculated one from the Alexandria database"}, "ground_state": {"method": "r²SCAN", "program": "dft", "energy_above_hull_meV_per_atom": 44, "magnetic_order": "antiferromagnetic"}, "notes_on_the_results": {"notes": ["The direction of the lowest principal value lies 8° from the normal to a and b.", "The conductivity would be 18% higher without four-phonon scattering, and 1% lower in the relaxation-time approximation.", "Our own correction for the longest sound waves, which phono3py's mesh samples poorly, gives 10% of the conductivity.", "The grains' walls are taken to scatter every phonon. The conductivity in grains includes 0.38 W/(m K) of tunnelling, which was calculated again with the walls' scattering added to the modes' widths. The values by axis within one grain include tunnelling.", "Tunnelling isn't calculated again for the mean values without four-phonon scattering and with one isotope of each element, but is held at 0.38 W/(m K).", "By the fitted force constants, the lowest optical mode at Γ is 72 cm⁻¹, moving the atoms mostly along c, with 72% of its kinetic energy on Ba and 13% on La; and the lowest mode of the waves that double the cell, at q = (0, 1/2, 0), is 43 cm⁻¹, with 33% of its kinetic energy on Ir, 28% on Ba, 28% on La and 11% on O. A mode can be low because its atoms are heavy, so these shares needn't show which atom is held most loosely.", "At 600 K its phonons are strongly damped. Heat then also shifts their frequencies, which is left out, and can change the value by a third or more.", "A separate calculation of its harmonic spectrum, by frozen waves, found no imaginary mode at its own wavevectors.", "The remaining notes are on the crystal's structure and ground state.", "Without a U, the gap in r²SCAN of a compound with moments on an open d shell can be several times too narrow."]}, "run_times": {"this_property": ["Drawing of randomly displaced supercells: 2 s on 4 vCPUs (Intel Xeon).", "r²SCAN single point, 62 runs (spin-polarised): from 17 s (72 atoms, 6 k-points) to 3.2 min (120 atoms, 2×2×2 k-mesh) on 16 vCPUs, summing to 56 min.", "PBEsol+U single point (24 atoms, 36 k-points, spin-polarised): 15 s on 4 vCPUs (Intel Xeon).", "PBEsol+U single point, 2 runs (24 atoms, 144 k-points, spin-polarised): 14 to 15 s each on 16 vCPUs (Intel Xeon).", "PBEsol+U relaxation (24 atoms, 63 k-points, spin-polarised, 6 steps): 21 s on 16 vCPUs (Intel Xeon).", "PBEsol+U single point with band energies, 2 runs (24 atoms, 144 k-points, spin-polarised): 16 s (bands at 31 k-points) and 40 s (bands at 112 k-points) on 16 vCPUs.", "PBEsol+U DFPT permittivity and Born charges with their ground state (24 atoms, 144 k-points, further k-points of its own for the field's response, spin-polarised): 4.5 min on 16 vCPUs (Intel Xeon).", "phono3py and FourPhonon, phonon Boltzmann transport with three-phonon scattering and randomly sampled four-phonon processes, after a fit of force constants to given forces (12 atoms, 693 three-phonon q-points): 4.3 min on 16 vCPUs (AMD EPYC).", "Together these used 18 vCPU-hours."]}}